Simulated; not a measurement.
{"formula": "LaO(O2)", "space_group": "Cmcm", "property": "orbital make-up of the electronic states", "method": {"name": "r²SCAN, with Löwdin's projections of the states", "program": "our DFT code", "known_error": "In our tests on 61 crystals, our DFT code and VASP agreed within 0.05 eV on a centre and 1 point on a share nine times in ten, but another choice of orbitals often changes a share by 10 to 60% of itself, and typically moves a centre by 0.1 eV, or by 0.3 for an early metal's d and 0.7 for a metal's p."}, "notes": ["Our DFT code projects the states on free atoms' orbitals, made orthogonal by Löwdin's method, and our own script averages over energy, so counts and shares are approximate.", "A shell's centre is the mean energy of the middle 80% of its filled states, over all its element's atoms, and its marks are the means around their 10% and 90% points. Its count includes its share of the bonds, so a formally empty shell has one too.", "What a shell has below the lowest energy that is counted, as in the 2s bands of N, O and F, is left out, so its count can be short.", "Energies are from the valence-band top, and states are counted down to −12 eV. A shell may have gaps between its marks, so its centre is a mean and needn't be a level. Weight in a distant band can pull a mark far out, and the centre too.", "The shares of the highest filled and the lowest empty state are means over any states that are degenerate with them. Those within 0.3 eV can differ, since a flatter band nearby can outweigh that state.", "The rest of the states lies in shells that aren't named, such as most elements' outer s, or in no orbital, as between the atoms. Most metals' empty p shells aren't projected on, so their neighbours' counts and shares take in part of that weight.", "The d shell of La is wide enough to take in part of the neighbours' states, so its weight in the filled states can be too high.", "The f shell of La is empty in the free atom, so its count is mixed in from other states, and its weight in the filled states depends much on the projection.", "The remaining notes are on the crystal's structure and ground state.", "Where the moments lie on non-metals, the gap in r²SCAN can be far narrower than a hybrid functional's.", "r²SCAN can choose the wrong magnetic order, or give one to a crystal that really has none."], "caution": "The crystal's structure or ground state is in some doubt; see the notes after the results.", "values": {"filled_shells": {"La 5d": {"electrons_per_atom": 1.1, "centre_eV": -2.65, "lower_mark_eV": -6.5, "upper_mark_eV": -1.2}, "La 4f": {"electrons_per_atom": 0.2, "centre_eV": -1.68, "lower_mark_eV": -3.6, "upper_mark_eV": -0.6}, "O 2p": {"electrons_per_atom": 4.3, "centre_eV": -3.35, "lower_mark_eV": -7.1, "upper_mark_eV": -0.5}}, "shares_within_0.3_eV_of_the_valence_band_top_percent": {"O 2p": 94, "La 5d": 3, "La 4f": 2, "the rest": 2}, "shares_within_0.3_eV_of_the_conduction_band_bottom_percent": {"O 2p": 93, "La 5d": 4, "La 4f": 1, "the rest": 2}, "shares_of_the_highest_filled_state_percent": {"O 2p": 91, "La 5d": 4, "La 4f": 2, "the rest": 2}, "shares_of_the_lowest_empty_state_percent": {"O 2p": 94, "La 5d": 2, "La 4f": 1, "the rest": 4}}, "structure": {"cell": {"a": 4.089, "b": 12.915, "c": 4.079}, "sites": [["La", "4c", 0, 0.1538, 0.25], ["O", "4c", 0, 0.741, 0.25], ["O", "8g", 0.1614, 0.4429, 0.25]], "relaxed_in": "r²SCAN", "starting_structure": "a calculated one from the Alexandria database"}, "ground_state": {"method": "r²SCAN", "program": "our DFT code", "energy_above_hull_meV_per_atom": 59, "magnetic_order": "antiferromagnetic", "kind_of_order_is_decided_in_this_method": false}, "notes_on_the_results": {"notes": ["The remaining notes are on the crystal's structure and ground state.", "The crystal's relaxation began in space group P2_1/m with 8 atoms in the primitive cell, and ended within 0.03 Å of the higher symmetry of space group Cmcm.", "The magnetic order is undecided, since the lowest states are too close to rank with confidence.", "The gap depends on the order: in r²SCAN and on the same k-points, another state, with a net moment of 1.0 μB per formula unit, has a gap that is 0.27 eV narrower."]}, "run_times": {"this_property": ["Our DFT code, r²SCAN single point with density of states (16 atoms, 140 k-points, 882-point k-mesh for the density of states, spin-polarised): 32 s on 16 vCPUs (AMD EPYC)."]}}